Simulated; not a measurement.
{"formula": "PuNi", "space_group": "Cmcm", "property": "magnetic ground state among collinear orders", "method": {"name": "r²SCAN", "program": "dft", "known_error": "On compounds of Ce, Yb and the actinides in our tests, it told rightly whether a magnet has a net moment or is an antiferromagnet in 29 of 41, and gave moments to 30 of 43 that have no magnetic order."}, "notes": ["The moments are spins alone, and a site's is that within a sphere whose radius is about 0.4 of its atom's shortest bond.", "The values with spin–orbit coupling rest on a further run, with no atom moved and the spins started along c. All the others leave it out. A small change in an actinide's spin doesn't show that the coupling matters little.", "The polarisation is averaged over about 0.1 eV.", "Moments that are too large can reverse the polarisation's sign, as they do in iron.", "A partly filled 5f shell has several states in r²SCAN, and a calculation can end in one that is up to 0.1 eV per atom above the lowest, with another gap and another ranking of the magnetic orders. In our tests, r²SCAN's volumes for metals with moments on plutonium ran from 6% too small to 10% too large.", "The moments on plutonium are the spins alone, without the orbital moment, which opposes the spin and is usually as large or larger. The real moments on plutonium, and their order, may be quite different, and in many such metals they vanish. With five 5f electrons plutonium's real moment is about 1 μB at most, and with six it is zero, so a larger spin here doesn't mean a larger real moment.", "The fillings of the 5f orbitals in these states weren't compared, so some of the difference between them may not be a coupling of the spins.", "In our tests r²SCAN made most magnetic metals' net moments too large, a few by over half. A weak moment can be several times too large, and even a large one may not be real.", "DFT can miss strong correlation in the 5f bands of plutonium, so the real states at the Fermi level may be quite different."], "caution": "Some of these results are doubtful; see the notes after them.", "structure": {"cell": {"a": 3.66, "b": 11.001, "c": 3.897}, "sites": [["Pu", "4c", 0, 0.1458, 0.25], ["Ni", "4c", 0, 0.4326, 0.25]], "relaxed_in": "r²SCAN", "starting_structure": "a calculated one from the Materials Project"}, "values": {"magnetic_order": "ferromagnetic", "kind_of_order_is_decided_in_this_method": true, "net_moment_μB_per_formula_unit": 5.54, "magnetisation_T": 1.65, "site_moments_μB": {"Pu": 4.84, "Ni": -0.18}, "spin_polarisation_at_fermi_level_percent": 71, "with_spin_orbit": {"sizes_of_spin_moments_μB": {"Pu": 4.56, "Ni": 0.14}, "net_spin_moment_μB_per_formula_unit": 5.25}, "without_it_on_the_same_k_points": {"sizes_of_spin_moments_μB": {"Pu": 4.84, "Ni": 0.18}, "net_spin_moment_μB_per_formula_unit": 5.54}, "list_of_orders": [{"order": "parallel spins", "energy_meV_per_magnetic_atom": 0}, {"order": "spins opposed in 1/4 of the Pu–Pu pairs at 3.52 Å and 1/4 at 3.76 Å", "energy_meV_per_magnetic_atom": 50}, {"order": "spins opposed in half of the Pu–Pu pairs at 3.52 Å and all at 3.76 Å", "energy_meV_per_magnetic_atom": 61}, {"order": "spins opposed in none of the Pu–Pu pairs at 3.52 Å and all at 3.76 Å", "energy_meV_per_magnetic_atom": 61}, {"order": "spins opposed in all of the Pu–Pu pairs at 3.52 Å and none at 3.76 Å", "energy_meV_per_magnetic_atom": 77}]}, "ground_state": {"method": "r²SCAN", "program": "dft", "energy_above_hull_meV_per_atom": 29}, "notes_on_the_results": {"notes": ["By their coarse meshes of k-points, the list's energies can be several meV off.", "This is the lowest state found from ten collinear starts. The list's distances and energies, per Pu, are from rougher runs with fewer k-points, on the structure relaxed from parallel spins. With the two compared states relaxed and with the full k-points, the best other state (spins opposed in all of the pairs at 3.52 Å and none at 3.76 Å) lies 34 meV per Pu higher. The list leaves out further states, from +78 up.", "The best other state, which lay at +77 meV per Pu in the rougher runs, has relaxed into a structure that differs from the ground state's by a strain of up to 6.0% and shifts of up to 0.06 Å. A start with parallel spins that is relaxed from there reaches no clearly lower form."]}}